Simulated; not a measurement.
{"formula": "CuSn(SO4)2", "space_group": "P-1", "property": "magnetic ground state among collinear orders", "method": {"name": "r²SCAN+U (U = 3 eV on Cu)", "program": "dft", "known_error": "It can choose the wrong order, or give one to a crystal that really has none, and on three antiferromagnets of divalent Cu in our tests, r²SCAN with a U made the strongest coupling 1.3 to 1.9 times the measured one. Its competing phases and elements may have used any of our builds. Put on one zero, their energies agreed within 0.13 meV per atom in nine of ten, but about one magnetic run in fifty ended in another state."}, "notes": ["The moments are spins alone, and a site's is that within a sphere whose radius is about 0.4 of its atom's shortest bond.", "A label such as O4 counts that element's sites, in the structure's order.", "The values with spin–orbit coupling rest on a further run, with no atom moved and the spins started along c. All the others leave it out.", "In our tests on ten oxides and oxychlorides of divalent Cu, the gap in r²SCAN with a U missed measured ones by 0.4 eV on average, and was from 1.0 too narrow to 0.4 too wide.", "With a U, an order of the d orbitals can distort a crystal far more than it really does."], "caution": "Some of these results are doubtful; see the notes after them.", "values": {"magnetic_order": "antiferromagnetic", "kind_of_order_is_decided_in_this_method": true, "net_moment_μB_per_formula_unit": 0.0, "site_moments_μB": {"Cu": [0.78, -0.78], "O4": [0.04, -0.04], "O1": [0.03, -0.03]}, "with_spin_orbit": {"sizes_of_spin_moments_μB": {"Cu": 0.78}}, "without_it_on_the_same_k_points": {"sizes_of_spin_moments_μB": {"Cu": 0.78}}, "list_of_orders": [{"order": "the ground state's order (spins opposed in all of the Cu–Cu pairs at 4.70 Å, none at 4.79 Å and all at 7.60 Å)", "energy_meV_per_magnetic_atom": -0.5}, {"order": "spins opposed in all of the Cu–Cu pairs at 4.70 Å, none at 4.79 Å and none at 7.60 Å", "energy_meV_per_magnetic_atom": -0.5}, {"order": "spins opposed in all of the Cu–Cu pairs at 4.70 Å, all at 4.79 Å and none at 7.60 Å", "energy_meV_per_magnetic_atom": -0.5}, {"order": "spins opposed in all of the Cu–Cu pairs at 4.70 Å, all at 4.79 Å and all at 7.60 Å", "energy_meV_per_magnetic_atom": -0.5}, {"order": "parallel spins", "energy_meV_per_magnetic_atom": 0}]}, "structure": {"cell": {"a": 4.696, "b": 4.789, "c": 7.601, "alpha": 75.73, "beta": 72.37, "gamma": 61.59}, "sites": [["Cu", "1a", 0, 0, 0], ["Sn", "1h", 0.5, 0.5, 0.5], ["S", "2i", 0.2736, 0.2411, 0.2388], ["O", "2i", 0.0019, 0.2545, 0.1705], ["O", "2i", 0.1933, 0.1714, 0.4456], ["O", "2i", 0.291, 0.5495, 0.1916], ["O", "2i", 0.4044, 0.0243, 0.8317]], "relaxed_in": "r²SCAN+U (U = 3 eV on Cu)", "starting_structure": "a calculated one from the Alexandria database"}, "ground_state": {"method": "r²SCAN+U", "program": "dft", "energy_above_hull_meV_per_atom": 81}, "notes_on_the_results": {"notes": ["By their coarse meshes of k-points, the list's energies can be several meV off.", "The lowest orders that were compared lie within 1 meV per magnetic atom of each other, so in this method the crystal would order only below about 10 K, if at all, unless other pairs of spins couple more strongly.", "The crystal's relaxation began in space group R-3 with 12 atoms in the primitive cell, and didn't keep that symmetry.", "Spins are opposed in all of the Cu–Cu pairs at 4.70 Å and in none at 4.79 Å. The spins form alternating (101) layers, 3.9 Å apart.", "This is the lowest state found from nine collinear starts. The list's distances and energies, per Cu, are from rougher runs with fewer k-points, on the structure relaxed from parallel spins. With the full k-points, and relaxed only where that promised a gain, this state lies 0.5 meV per Cu below parallel spins. Relaxing this order promised next to no gain, so its structure is the one to which the parallel start relaxed. The list leaves out further states, from −0.1 up.", "The electrons with a U may settle in several states, and this is the lowest that a search found in this cell. The orbitals with a U have less symmetry than the starting structure, and the atoms were free to follow. A run that starts from free atoms' orbitals, with high parallel spins, ends instead in a metal. That lies 37 meV per atom above the lowest state that a search of the orbitals finds, with both on a starting guess that a learned potential had relaxed and DFT hadn't."]}}